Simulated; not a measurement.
{"material": "amorphous SiO₂/largely crystalline HfO₂ with an oxide layer of 75% Sc and 25% Sm", "family": "dipole layers between amorphous silica and largely crystalline hafnia", "design": {"dopant": "Sm", "codopant": "Sc", "share": 75}, "added_cations_1e14_per_cm2": {"Sc": 5.44, "Sm": 1.81}, "method": "Learned potentials made this structure. NEP89 quenched the two films, and PET-MAD relaxed them, and then, with every mass set to 25 u, melted the middle of the stack at 5000 K, held it at 3200 K for 4.5 ps, cooled it to 1400 K in 9 ps and then to 100 K, and relaxed it. r²SCAN in our DFT code at 500 eV (PAW, Γ point, dipole correction) then relaxed it for up to 12 steps, towards 0.12 eV/Å. Atoms tagged 0 stayed where the potentials put them, and those tagged 2 moved as one body. The undoped stacks' and crystalline oxides' values were calculated beforehand in our DFT code, with the same PAW files. A threshold shift is the vacuum step of a blank, which is the same stack with a layer of HfO₂, less this stack's. The learned potential is poor for open 4f shells, so it melted Y in place of Sm, and only the DFT relaxation tells the two apart. There Sm is trivalent, with its 4f electrons held in the core, so their levels are left out of the gap.", "check_against_measurements": "This method missed its check: for six elements, differences between mean shifts were 0.32 V off, where 0.25 was allowed and predicting no change gives 0.44. That supports a large change's direction, and not its size. The other quantities are unchecked. Measured with Sc alone, in other stacks: −0.05 V for a whole film of its oxide, with fixed charge taken out (Adachi et al., ECS Transactions 11(4), 157, 2007). No measured shift was compared for Sm.", "limits": "There is no silicon channel, gate metal or fixed charge, and the layer was put at the interface by hand. The potentials have no explicit long-range electrostatics. PET-MAD's energies favour large dipoles more than r²SCAN's do, so it probably exaggerates differences between layers. The slab's free faces can set its gap. The melt's height is fixed by an assumed volume for each oxide, which the added thickness mostly repeats.", "note": "This is one small glass. Its step scatters from glass to glass by 0.6 to 1.2 V, depending on the layer, so only the mean of many is a prediction. A state's shares are as our DFT code divides it among the atoms, and another division would give other shares.", "caution": "Some of these results are doubtful; see the notes after them.", "zero_of_the_shifts": "The blank only adds HfO₂ to HfO₂, which should shift nothing, yet its vacuum step lies 0.26 ± 0.05 V from that of the stack with no layer, for an unknown cause. So the zero of these shifts is unsure by about that much, and those from the blank were mostly more negative than the measured ones. This layer's mean shift is negative from the blank and positive from the stack with no layer, so the calculation doesn't show which way it moves a threshold.", "threshold_shift_of_all_cells_V": {"mean": -0.193, "standard_error": 0.064, "cells": 128, "mean_from_the_stack_with_no_layer": 0.072}, "r2SCAN": {"vacuum_step_hafnia_less_silica_eV": -1.063, "slab_gap_eV": 4.005, "highest_filled_state_shares": {"O": 0.95, "Si": 0.0, "Hf": 0.05, "Sm": 0.0, "Sc": 0.0}, "lowest_empty_state_shares": {"O": 0.42, "Si": 0.01, "Hf": 0.42, "Sm": 0.01, "Sc": 0.14}, "threshold_shift_V": 0.095, "largest_force_left_eV_per_angstrom": 0.781, "dopants": {"Sc": {"effective_coordination_number": 5.01, "oxygen_bond_angstrom": 2.069, "share_of_its_oxygens_on_Si": 0.38, "share_of_its_oxygens_on_Hf": 0.62}, "Sm": {"effective_coordination_number": 5.07, "oxygen_bond_angstrom": 2.318, "share_of_its_oxygens_on_Si": 0.27, "share_of_its_oxygens_on_Hf": 0.82}}, "Si_O_Si_bridges": 42, "oxygens_on_one_Si": 12, "O_O_bonds": 0}, "structure_from_the_learned_potentials": {"cell_angstrom": [10.5, 10.5, 29.0], "elements": "O O O Si O O Si O O Si Si Si O O Si Si O Si O Si O Si Si Si O O Si O Si O O O Si Si O O Si O O Si O O Si O O O O O O O O O O Si O Si Si O O Si O O O O O O O O Si O O O O Hf Hf O O O O O O O O Hf Hf O O Hf O O O Hf O O O O Hf Hf O O O O Hf O Hf O O O Hf O Hf Hf O O O O O Hf Hf Hf O O O Hf Hf O O Hf O Hf O O O Hf O Hf O O O O Hf O Hf O O O O Sm O Sc O O O O Sc O Sc O O Sc O Sc Sm Sc", "tags": "01101111001111000100001000001101110101111011110100001100111001111000101021211221222121121211111111222211122221221211122112212211122222112112221111111111111111111111", "positions_angstrom": [[9.99, 1.163, 5.372], [5.857, 2.89, 11.672], [4.405, 6.785, 14.642], [6.334, 0.602, 7.162], [10.183, 8.119, 9.346], [6.359, 7.21, 12.579], [7.423, 3.395, 11.668], [0.1, 8.636, 11.898], [8.33, 4.993, 7.865], [7.31, 4.896, 9.129], [0.012, 1.643, 9.29], [3.622, 7.822, 9.3], [8.313, 9.375, 10.647], [1.072, 0.465, 9.815], [10.016, 8.405, 7.753], [2.273, 7.023, 6.982], [2.165, 5.665, 6.084], [7.263, 6.384, 11.566], [5.89, 4.426, 8.448], [10.462, 2.546, 6.161], [2.137, 4.033, 8.154], [7.879, 7.685, 5.939], [1.995, 4.638, 12.247], [8.198, 4.75, 6.248], [9.816, 9.944, 7.252], [5.176, 10.099, 6.61], [4.969, 8.501, 6.832], [7.59, 0.715, 6.144], [5.319, 1.324, 11.786], [6.926, 6.206, 10.003], [8.616, 7.689, 7.376], [6.542, 0.607, 10.982], [1.005, 7.496, 12.769], [9.472, 8.275, 10.773], [2.608, 6.528, 8.507], [7.844, 3.749, 10.129], [9.007, 10.452, 5.927], [1.032, 3.503, 12.796], [2.697, 4.212, 10.829], [7.717, 0.226, 9.956], [3.005, 1.93, 9.263], [3.49, 7.952, 6.388], [3.653, 5.354, 14.9], [8.796, 6.984, 11.551], [9.014, 1.188, 9.731], [3.876, 0.727, 11.209], [8.546, 9.016, 5.175], [2.279, 5.309, 15.836], [6.987, 0.029, 8.527], [0.841, 7.789, 7.031], [8.214, 6.169, 5.405], [1.482, 3.083, 5.801], [3.97, 7.24, 10.722], [4.869, 10.448, 14.442], [6.249, 7.796, 6.094], [5.566, 3.624, 7.049], [2.16, 3.316, 9.581], [4.746, 4.432, 15.69], [4.714, 1.747, 19.314], [2.477, 4.132, 6.569], [10.492, 2.224, 7.744], [8.53, 2.489, 12.372], [3.208, 5.051, 13.303], [3.002, 9.402, 9.452], [5.338, 1.103, 13.392], [5.664, 2.043, 7.362], [4.088, 3.887, 6.421], [4.992, 8.235, 8.421], [2.756, 0.447, 9.962], [6.736, 4.058, 6.001], [0.625, 2.951, 10.035], [9.41, 3.754, 5.818], [3.59, 0.423, 21.811], [0.63, 0.409, 19.704], [2.177, 5.68, 22.296], [0.061, 7.391, 14.095], [1.991, 9.382, 20.234], [8.798, 2.181, 23.775], [8.8, 9.177, 23.777], [9.746, 5.978, 16.133], [1.062, 0.43, 22.011], [6.313, 3.931, 22.011], [0.74, 9.181, 23.823], [0.23, 4.19, 16.236], [10.094, 0.429, 23.403], [6.632, 3.877, 18.239], [3.147, 7.198, 19.236], [2.178, 9.18, 22.296], [10.152, 9.002, 19.587], [8.799, 5.681, 23.778], [8.86, 8.602, 17.361], [8.14, 2.458, 18.487], [0.464, 9.529, 15.564], [3.568, 0.397, 15.264], [7.382, 0.675, 17.983], [1.838, 2.122, 20.19], [6.108, 5.376, 16.91], [5.105, 7.359, 19.323], [8.842, 7.424, 21.818], [3.548, 9.178, 23.769], [8.842, 0.425, 21.82], [0.74, 2.181, 23.824], [6.072, 0.285, 19.616], [5.785, 5.658, 20.307], [10.386, 7.814, 16.358], [6.314, 0.432, 22.01], [3.589, 3.927, 21.813], [1.061, 3.93, 22.008], [4.842, 7.43, 23.398], [1.221, 4.084, 18.109], [7.43, 9.181, 22.303], [2.176, 2.181, 22.295], [7.036, 2.269, 20.235], [5.988, 2.18, 23.824], [6.948, 6.899, 18.311], [4.628, 6.535, 17.47], [9.211, 3.511, 17.283], [4.841, 0.429, 23.396], [10.094, 3.929, 23.402], [10.118, 2.341, 13.638], [0.939, 2.47, 15.483], [1.063, 7.429, 22.01], [6.315, 7.431, 22.012], [0.191, 4.238, 19.852], [4.842, 3.93, 23.397], [5.988, 5.68, 23.825], [7.023, 6.201, 15.384], [5.388, 3.752, 19.926], [7.479, 4.931, 12.349], [7.428, 2.181, 22.302], [3.547, 2.178, 23.766], [3.549, 5.681, 23.768], [0.742, 5.679, 23.822], [10.094, 7.429, 23.402], [7.342, 9.105, 20.179], [8.524, 7.768, 19.222], [3.591, 7.426, 21.811], [9.813, 2.23, 19.607], [1.373, 0.663, 17.916], [8.839, 3.928, 21.82], [7.429, 5.681, 22.304], [5.988, 9.182, 23.824], [1.219, 7.582, 19.728], [1.13, 6.048, 12.043], [4.868, 9.112, 13.512], [0.738, 0.643, 13.512], [8.265, 8.564, 14.68], [2.859, 2.269, 18.318], [1.672, 5.556, 20.241], [2.77, 5.701, 17.916], [1.148, 7.245, 17.734], [8.911, 0.753, 14.758], [9.494, 4.004, 14.573], [2.358, 8.214, 13.082], [4.1, 7.467, 12.663], [9.712, 6.03, 19.558], [7.945, 10.143, 16.086], [6.054, 9.939, 15.494], [4.973, 9.331, 19.062], [6.256, 7.955, 14.588], [3.887, 4.202, 18.695], [9.913, 9.683, 13.862], [8.781, 5.959, 14.159], [1.631, 0.611, 15.409]]}, "structure_after_r2SCAN": {"cell_angstrom": [10.5, 10.5, 29.0], "elements": "O O O Si O O Si O O Si Si Si O O Si Si O Si O Si O Si Si Si O O Si O Si O O O Si Si O O Si O O Si O O Si O O O O O O O O O O Si O Si Si O O Si O O O O O O O O Si O O O O Hf Hf O O O O O O O O Hf Hf O O Hf O O O Hf O O O O Hf Hf O O O O Hf O Hf O O O Hf O Hf Hf O O O O O Hf Hf Hf O O O Hf Hf O O Hf O Hf O O O Hf O Hf O O O O Hf O Hf O O O O Sm O Sc O O O O Sc O Sc O O Sc O Sc Sm Sc", "tags": "01101111001111000100001000001101110101111011110100001100111001111000101021211221222121121211111111222211122221221211122112212211122222112112221111111111111111111111", "positions_angstrom": [[9.99, 1.163, 5.372], [5.781, 2.937, 11.542], [4.431, 6.779, 14.204], [6.334, 0.602, 7.162], [10.201, 8.092, 9.328], [6.404, 7.546, 12.379], [7.307, 3.52, 11.682], [0.08, 8.741, 11.799], [8.33, 4.993, 7.865], [7.31, 4.896, 9.129], [-0.002, 1.612, 9.282], [3.627, 7.801, 9.285], [8.264, 9.319, 10.564], [1.06, 0.429, 9.786], [10.016, 8.405, 7.753], [2.273, 7.023, 6.982], [2.165, 5.665, 6.084], [7.218, 6.515, 11.484], [5.89, 4.426, 8.448], [10.462, 2.546, 6.161], [2.137, 4.033, 8.154], [7.879, 7.685, 5.939], [1.968, 4.742, 12.203], [8.198, 4.75, 6.248], [9.816, 9.944, 7.252], [5.176, 10.099, 6.61], [4.969, 8.501, 6.832], [7.59, 0.715, 6.144], [5.313, 1.368, 11.758], [6.947, 6.27, 9.918], [8.616, 7.689, 7.376], [6.567, 0.608, 11.028], [1.18, 7.726, 12.599], [9.456, 8.271, 10.728], [2.608, 6.528, 8.507], [7.854, 3.801, 10.167], [9.007, 10.452, 5.927], [0.632, 4.026, 12.788], [2.626, 4.149, 10.835], [7.7, 0.217, 9.957], [2.977, 1.904, 9.252], [3.49, 7.952, 6.388], [3.772, 5.372, 14.666], [8.827, 6.957, 11.504], [9.007, 1.171, 9.76], [3.893, 0.708, 11.19], [8.546, 9.016, 5.175], [2.432, 5.508, 15.639], [6.987, 0.029, 8.527], [0.841, 7.789, 7.031], [8.214, 6.169, 5.405], [1.482, 3.083, 5.801], [4.032, 7.207, 10.683], [5.021, 10.706, 14.558], [6.249, 7.796, 6.094], [5.566, 3.624, 7.049], [2.126, 3.286, 9.567], [4.892, 4.588, 15.563], [5.261, 1.976, 19.126], [2.477, 4.132, 6.569], [10.492, 2.224, 7.744], [8.39, 2.704, 12.513], [3.202, 4.692, 13.279], [2.998, 9.378, 9.455], [5.386, 1.269, 13.376], [5.664, 2.043, 7.362], [4.088, 3.887, 6.421], [4.992, 8.235, 8.421], [2.745, 0.423, 9.955], [6.736, 4.058, 6.001], [0.599, 2.913, 10.035], [9.41, 3.754, 5.818], [4.177, 0.619, 21.521], [1.15, 0.607, 19.426], [2.765, 5.876, 22.006], [0.316, 7.515, 13.953], [2.461, 9.555, 19.958], [9.385, 2.377, 23.486], [9.387, 9.373, 23.487], [10.069, 6.17, 15.937], [1.65, 0.626, 21.721], [6.901, 4.128, 21.721], [1.328, 9.377, 23.533], [0.579, 4.432, 16.184], [10.681, 0.626, 23.113], [7.115, 4.026, 17.945], [3.574, 7.383, 19.04], [2.766, 9.376, 22.006], [10.608, 9.225, 19.246], [9.386, 5.878, 23.488], [9.273, 8.737, 17.066], [8.643, 2.66, 18.286], [0.773, 9.685, 15.288], [3.795, 0.803, 15.418], [7.838, 0.882, 17.769], [2.429, 2.234, 19.863], [6.343, 5.523, 16.739], [5.516, 7.573, 19.105], [9.429, 7.62, 21.529], [4.136, 9.374, 23.479], [9.429, 0.622, 21.53], [1.327, 2.377, 23.534], [6.558, 0.477, 19.416], [6.23, 5.867, 20.059], [10.839, 7.944, 16.119], [6.902, 0.628, 21.721], [4.176, 4.123, 21.523], [1.648, 4.126, 21.718], [5.429, 7.626, 23.108], [1.852, 4.194, 17.847], [8.017, 9.377, 22.014], [2.764, 2.377, 22.006], [7.613, 2.488, 19.959], [6.575, 2.376, 23.534], [7.345, 7.08, 18.086], [5.001, 6.862, 17.186], [9.83, 4.248, 17.806], [5.428, 0.625, 23.106], [10.681, 4.126, 23.112], [10.046, 2.528, 13.712], [1.075, 2.695, 15.377], [1.65, 7.625, 21.72], [6.902, 7.628, 21.723], [0.628, 4.396, 19.493], [5.429, 4.126, 23.107], [6.576, 5.876, 23.535], [7.16, 6.376, 15.162], [5.891, 3.962, 19.674], [7.251, 5.079, 12.306], [8.016, 2.377, 22.013], [4.134, 2.374, 23.477], [4.136, 5.877, 23.478], [1.329, 5.875, 23.533], [10.681, 7.625, 23.112], [7.859, 9.34, 19.914], [8.974, 7.957, 18.937], [4.178, 7.622, 21.522], [10.309, 2.278, 19.384], [1.74, 0.857, 17.551], [9.426, 4.124, 21.53], [8.016, 5.877, 22.015], [6.575, 9.378, 23.534], [1.623, 7.769, 19.476], [1.476, 6.31, 11.89], [4.871, 9.333, 13.714], [0.776, 0.955, 13.361], [8.383, 8.781, 14.409], [3.474, 2.393, 17.862], [2.113, 5.719, 19.912], [3.2, 5.901, 17.723], [1.621, 7.405, 17.465], [9.112, 0.92, 14.774], [9.346, 3.953, 14.981], [2.427, 8.656, 12.788], [4.201, 7.869, 12.528], [10.228, 6.355, 19.332], [8.179, 10.226, 16.003], [6.248, 10.155, 15.509], [5.443, 9.548, 18.868], [6.45, 8.158, 14.438], [4.513, 4.463, 18.35], [10.102, 9.901, 13.696], [9.0, 5.964, 13.988], [1.787, 0.852, 15.382]]}, "notes_on_the_results": {"known_limit": "Where our DFT code holds a lanthanide's 4f shell in the core, it uses pslibrary's PAW files with an added f projector. That projector was set by agreement with VASP, so a repeat in VASP isn't wholly independent. "}, "run_times": ["melt and quench of 2 cells with the learned potential PET-MAD, 64 runs (164 atoms): 2,531 to 5,647 s each on 4 vCPUs (AMD EPYC, Intel Xeon).", "r²SCAN relaxation in our DFT code, 128 runs (164 atoms): 131 to 772 s each on 16 vCPUs (AMD EPYC, Intel Xeon).", "HSE06 single point in our DFT code, 4 runs (164 atoms): 539 to 1,003 s each on 16 vCPUs (AMD EPYC, Intel Xeon)."]}